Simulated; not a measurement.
{"formula": "Y2Ti2Co15", "space_group": "R-3m", "property": "Bader charges", "method": {"name": "r²SCAN, with Bader's analysis of the density", "program": "our DFT code", "known_error": "In our tests on over 100 crystals, our DFT code's and VASP's mean charges of an element differed by 0.01 e in the median, and by about 0.3 e at most, in perchlorates, where our DFT code's match a calculation with all the electrons."}, "notes": ["Sites are numbered by element in the order of the structure's list, and are given only where an element's atoms differ by 0.05 e or more.", "A Bader charge is not an oxidation state: in a salt it's usually smaller, and in an alloy it also counts how the atoms share the space.", "Our own script averages the atoms' charges, and gives any maximum of the density on a bond between two like atoms of a non-metal or metalloid to those atoms.", "Electrons between the atoms, as in an electride, count as an atom's unless the density has a maximum there.", "The remaining notes are on the crystal's structure and ground state.", "r²SCAN puts the magnetic metals Cr, Fe and Co too low in energy beside many of their compounds, so one that has been made can seem unstable, most of all where that element is among its competing phases.", "r²SCAN can give a metal moments that are too large, or that the real one lacks, and can choose the wrong order."], "structure": {"cell": {"a": 8.354, "c": 12.286}, "sites": [["Y", "6c", 0, 0, 0.3533], ["Ti", "6c", 0, 0, 0.1047], ["Co", "9d", 0.5, 0, 0.5], ["Co", "18f", 0.2899, 0, 0], ["Co", "18h", 0.1686, 0.8314, 0.1822]], "relaxed_in": "r²SCAN", "starting_structure": "a calculated one from the Alexandria database"}, "values": {"mean_charges_e": {"Y": 1.65, "Ti": 1.22, "Co": -0.38}, "charges_of_unlike_sites_e": {"Co1": -0.49, "Co2": -0.31, "Co3": -0.4}, "mean_basin_volumes_Å3": {"Y": 14.2, "Ti": 10.1, "Co": 13.3}}, "ground_state": {"method": "r²SCAN", "program": "our DFT code", "energy_above_hull_meV_per_atom": 27, "magnetic_order": "ferrimagnetic"}, "run_times": {"this_property": ["Our DFT code, r²SCAN single point with Bader charges (19 atoms, 400 k-points, spin-polarised): 2.3 min on 16 vCPUs (Intel Xeon)."]}}